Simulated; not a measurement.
{"formula": "Na2PbUS4", "space_group": "P2/m", "property": "band gap", "method": {"name": "HSE06, without phonons or spin–orbit coupling", "program": "dft", "known_error": "We have no test on such magnets, and in our tests on four magnetic dioxides of actinides HSE06 missed the measured gap by 0.3 eV on average."}, "notes": ["Whether the gap is direct is judged in the zone of the magnetic cell, which is twice as large as the crystal's primitive cell and folds its bands.", "Spin–orbit coupling, which is left out, splits a partly filled f shell, and may change this gap markedly.", "The remaining notes are on the crystal's structure and ground state.", "A partly filled 5f shell has several states in r²SCAN, and a calculation can end in one that is up to 0.1 eV per atom above the lowest, with another gap and another ranking of the magnetic orders.", "The ground state's moments on uranium are the spins alone, without the orbital moments that spin–orbit coupling brings. The real moments on uranium, and their order, may be quite different, or they may vanish.", "r²SCAN puts the filled 5f levels of uranium too high and the empty ones too low, so the real gap may be much wider than r²SCAN's.", "r²SCAN can choose the wrong magnetic order, or give one to a crystal that really has none."], "caution": "The crystal's structure or ground state is in some doubt; see the notes after the results.", "structure": {"cell": {"a": 6.98, "b": 4.112, "c": 7.214, "beta": 109.6}, "sites": [["Na", "1a", 0, 0, 0], ["Na", "1f", 0, 0.5, 0.5], ["Pb", "1e", 0.5, 0.5, 0], ["U", "1g", 0.5, 0, 0.5], ["S", "2m", 0.2658, 0, 0.7262], ["S", "2n", 0.269, 0.5, 0.2729]], "relaxed_in": "r²SCAN", "starting_structure": "a calculated one from the Alexandria database"}, "values": {"band_gap_eV": 2.32, "gap_type": "indirect", "least_direct_gap_eV": 2.4, "band_gap_with_spin_orbit_eV": null}, "ground_state": {"method": "r²SCAN", "program": "dft", "energy_above_hull_meV_per_atom": 20, "band_gap_eV": 0.7, "band_gap_with_spin_orbit_eV": 0.63, "magnetic_order": "antiferromagnetic", "kind_of_order_is_decided_in_this_method": false}, "notes_on_the_results": {"notes": ["HSE06 with spin–orbit coupling isn't set up here for magnets. The change that the coupling makes in r²SCAN would leave a gap of 2.24 eV, but what it does to this partly filled shell there needn't hold in HSE06.", "The remaining notes are on the crystal's structure and ground state.", "The magnetic order is undecided, since the lowest states are too close to rank with confidence."]}, "run_times": {"this_property": ["HSE06 single point with band energies, 2 runs (16 atoms, 18 k-points, bands at 6 k-points, spin-polarised): 4.3 to 23 min each on 16 vCPUs (Intel Xeon).", "PBEsol+U single point, 3 runs (16 atoms, 8 k-points, spin-polarised): 16 s to 1.8 min each on 4 vCPUs (Intel Xeon), summing to 2.8 min.", "PBEsol+U search for the lowest filling of the orbitals (16 atoms, 8 k-points, spin-polarised, light settings): 6.8 min on 4 vCPUs (Intel Xeon).", "Together these used 7.9 vCPU-hours."]}}